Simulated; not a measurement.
{"material": "amorphous SiO₂/largely crystalline HfO₂ with an oxide layer of 75% Ac and 25% Pb", "family": "dipole layers between amorphous silica and largely crystalline hafnia", "design": {"dopant": "Pb", "codopant": "Ac", "share": 75}, "added_cations_1e14_per_cm2": {"Ac": 5.44, "Pb": 1.81}, "method": "Learned potentials made this structure. NEP89 quenched the two films, and PET-MAD relaxed them, and then, with every mass set to 25 u, melted the middle of the stack at 5000 K, held it at 3200 K for 4.5 ps, cooled it to 1400 K in 9 ps and then to 100 K, and relaxed it. r²SCAN at 500 eV (PAW, Γ point, dipole correction) then relaxed it for up to 12 steps, towards 0.12 eV/Å. Atoms tagged 0 stayed where the potentials put them, and those tagged 2 moved as one body. The undoped stacks' and crystalline oxides' values were calculated beforehand in the DFT code, with the same PAW files. A threshold shift is the vacuum step of a blank, which is the same stack with a layer of HfO₂, less this stack's.", "check_against_measurements": "This method missed its check: for six elements, differences between mean shifts were 0.32 V off, where 0.25 was allowed and predicting no change gives 0.44. That supports a large change's direction, and not its size. The other quantities are unchecked. No measured shift was compared for Ac. No measured shift was compared for Pb.", "limits": "There is no silicon channel, gate metal or fixed charge, and the layer was put at the interface by hand. The potentials have no explicit long-range electrostatics. PET-MAD's energies favour large dipoles more than r²SCAN's do, so it probably exaggerates differences between layers. The slab's free faces can set its gap. The melt's height is fixed by an assumed volume for each oxide, which the added thickness mostly repeats.", "note": "This is one small glass. Its step scatters from glass to glass by 0.6 to 1.2 V, depending on the layer, so only the mean of many is a prediction. A state's shares are as the DFT code divides it among the atoms, and another division would give other shares.", "zero_of_the_shifts": "The blank only adds HfO₂ to HfO₂, which should shift nothing, yet its vacuum step lies 0.26 ± 0.05 V from that of the stack with no layer, for an unknown cause. So the zero of these shifts is unsure by about that much, and those from the blank were mostly more negative than the measured ones.", "threshold_shift_of_all_cells_V": {"mean": -0.815, "standard_error": 0.072, "cells": 127, "mean_from_the_stack_with_no_layer": -0.549}, "r2SCAN": {"vacuum_step_hafnia_less_silica_eV": -1.412, "slab_gap_eV": 3.71, "highest_filled_state_shares": {"Si": 0.0, "O": 0.82, "Hf": 0.03, "Ac": 0.01, "Pb": 0.14}, "lowest_empty_state_shares": {"Si": 0.01, "O": 0.34, "Hf": 0.03, "Ac": 0.02, "Pb": 0.61}, "threshold_shift_V": -0.061, "largest_force_left_eV_per_angstrom": 0.104, "dopants": {"Ac": {"effective_coordination_number": 5.84, "oxygen_bond_angstrom": 2.558, "share_of_its_oxygens_on_Si": 0.37, "share_of_its_oxygens_on_Hf": 0.77}, "Pb": {"effective_coordination_number": 3.96, "oxygen_bond_angstrom": 2.394, "share_of_its_oxygens_on_Si": 0.33, "share_of_its_oxygens_on_Hf": 0.89}}, "Si_O_Si_bridges": 41, "oxygens_on_one_Si": 15, "O_O_bonds": 0}, "structure_from_the_learned_potentials": {"cell_angstrom": [10.5, 10.5, 30.0], "elements": "Si Si O O O O O Si O O Si O O O Si O O O Si O O Si Si O O O O Si O O O O Si O Si O Si O Si O O O O O Si O Si Si Si O O Si Si O O O O O O Si O O O O O Si O Si Si O Si O O O O Hf O Hf Hf Hf O O O O O O Hf Hf Hf O O O Hf Hf Hf O O O O O Hf O O O O Hf Hf O O Hf O Hf O O O Hf Hf O O O Hf Hf O O Hf O Hf Hf O Hf O Hf O O O O O O O O O O O O Ac O O Pb O Ac Ac Ac O O Ac O O O O Ac O O Pb", "tags": "0001110101000000110010010001101100011110110111111000000001011011000101102221221221121121121221121121222211112222121212121211112221221111111122221111111111111111111", "positions_angstrom": [[7.484, 8.54, 6.286], [7.099, 0.85, 6.274], [1.597, 6.34, 5.943], [2.01, 6.636, 14.277], [5.666, 4.261, 12.45], [8.419, 0.238, 11.567], [4.735, 9.194, 8.952], [8.989, 2.908, 15.711], [6.748, 2.186, 5.408], [0.453, 0.798, 11.098], [2.865, 2.581, 6.411], [6.34, 3.605, 7.518], [8.898, 7.745, 6.332], [1.711, 3.65, 5.974], [1.023, 4.974, 6.585], [5.766, 0.5, 7.174], [4.916, 6.631, 13.843], [8.082, 4.866, 11.941], [5.43, 6.338, 6.049], [4.28, 2.982, 5.771], [7.129, 2.504, 11.197], [6.027, 9.98, 8.424], [9.657, 0.68, 8.104], [10.135, 3.22, 11.618], [5.428, 6.012, 7.664], [2.886, 7.628, 7.9], [1.308, 4.886, 8.187], [3.169, 5.542, 10.784], [1.809, 6.29, 10.308], [9.919, 5.189, 6.393], [6.603, 0.29, 9.702], [4.374, 6.358, 11.467], [6.574, 5.019, 8.301], [10.076, 2.051, 8.899], [5.82, 3.424, 5.978], [1.724, 2.909, 10.245], [6.975, 0.864, 11.166], [2.912, 4.723, 12.221], [2.671, 0.025, 14.613], [6.456, 7.503, 5.62], [4.095, 1.904, 10.368], [9.944, 5.232, 10.112], [7.07, 8.876, 7.834], [2.897, 1.344, 13.67], [6.813, 4.089, 11.293], [6.491, 4.75, 9.877], [9.667, 4.823, 11.639], [4.42, 5.332, 12.934], [9.79, 10.104, 10.939], [3.097, 2.569, 8.01], [2.08, 8.963, 5.814], [1.762, 10.338, 6.645], [2.645, 7.499, 6.296], [8.332, 1.097, 7.294], [2.472, 10.2, 8.088], [7.482, 9.965, 5.474], [10.321, 6.966, 8.344], [2.591, 8.863, 10.296], [4.007, 6.961, 5.606], [0.64, 5.901, 9.256], [5.851, 0.512, 12.274], [2.395, 1.121, 5.89], [9.556, 10.048, 9.305], [3.682, 4.486, 9.683], [0.201, 0.15, 6.974], [9.241, 6.435, 7.223], [7.943, 5.784, 7.914], [0.272, 2.272, 10.392], [3.154, 8.936, 8.822], [10.265, 8.829, 11.79], [3.21, 2.938, 9.551], [5.884, 4.93, 5.322], [5.552, 4.173, 22.662], [5.554, 7.674, 22.655], [8.079, 0.68, 22.856], [5.653, 7.867, 20.425], [8.076, 7.678, 22.853], [4.295, 0.673, 24.239], [2.76, 0.54, 20.426], [9.545, 4.176, 24.251], [2.825, 7.67, 22.846], [2.044, 9.234, 13.763], [6.616, 4.031, 18.979], [0.305, 0.686, 22.658], [1.632, 5.686, 21.025], [9.744, 8.599, 19.412], [4.297, 4.171, 24.245], [4.152, 4.227, 16.43], [1.16, 1.953, 17.301], [5.585, 2.425, 24.619], [10.286, 0.632, 18.028], [0.301, 4.174, 22.668], [9.545, 7.676, 24.24], [0.497, 7.727, 13.389], [7.924, 4.33, 20.424], [3.146, 2.419, 24.674], [4.423, 9.775, 20.348], [4.988, 2.238, 16.612], [0.337, 9.428, 24.602], [2.935, 8.428, 16.814], [1.714, 9.424, 23.135], [0.303, 7.672, 22.657], [2.829, 0.676, 22.849], [3.146, 9.421, 24.66], [6.766, 6.002, 20.978], [5.93, 0.789, 20.481], [0.558, 3.999, 20.383], [6.905, 2.503, 21.113], [8.396, 5.931, 24.673], [9.549, 0.677, 24.243], [5.556, 0.684, 22.66], [1.709, 2.424, 23.148], [4.304, 1.893, 20.217], [5.585, 9.424, 24.607], [1.469, 9.481, 20.95], [6.961, 5.926, 23.144], [6.849, 2.694, 17.501], [8.077, 4.177, 22.865], [1.865, 0.354, 15.95], [3.147, 5.926, 24.671], [0.428, 7.375, 20.395], [6.964, 9.428, 23.143], [9.378, 2.912, 20.404], [6.989, 9.515, 20.968], [3.552, 7.654, 14.944], [1.741, 2.348, 21.036], [4.294, 7.671, 24.234], [1.709, 5.921, 23.147], [8.398, 9.427, 24.671], [3.563, 6.942, 18.242], [0.336, 5.928, 24.619], [6.961, 2.427, 23.15], [2.411, 0.677, 18.503], [4.071, 6.281, 16.301], [5.359, 7.937, 18.455], [4.176, 9.866, 14.871], [3.736, 4.883, 18.297], [2.373, 3.307, 16.154], [4.055, 6.732, 20.277], [9.622, 5.593, 20.212], [8.397, 2.426, 24.678], [5.585, 5.925, 24.611], [0.337, 2.423, 24.622], [2.826, 4.172, 22.862], [0.48, 8.954, 17.146], [10.089, 8.102, 14.993], [1.107, 3.427, 18.608], [4.383, 10.278, 17.4], [4.041, 4.255, 14.294], [3.464, 0.038, 11.551], [4.259, 4.314, 20.529], [1.461, 3.77, 14.014], [9.006, 4.21, 14.737], [6.901, 1.054, 18.737], [5.576, 2.124, 14.167], [1.587, 7.306, 18.779], [6.242, 4.325, 16.11], [8.751, 3.291, 17.278], [7.644, 1.967, 15.466], [9.431, 0.374, 20.229], [10.449, 5.748, 12.707], [10.466, 2.26, 15.553], [7.501, 5.811, 15.136]]}, "structure_after_r2SCAN": {"cell_angstrom": [10.5, 10.5, 30.0], "elements": "Si Si O O O O O Si O O Si O O O Si O O O Si O O Si Si O O O O Si O O O O Si O Si O Si O Si O O O O O Si O Si Si Si O O Si Si O O O O O O Si O O O O O Si O Si Si O Si O O O O Hf O Hf Hf Hf O O O O O O Hf Hf Hf O O O Hf Hf Hf O O O O O Hf O O O O Hf Hf O O Hf O Hf O O O Hf Hf O O O Hf Hf O O Hf O Hf Hf O Hf O Hf O O O O O O O O O O O O Ac O O Pb O Ac Ac Ac O O Ac O O O O Ac O O Pb", "tags": "0001110101000000110010010001101100011110110111111000000001011011000101102221221221121121121221121121222211112222121212121211112221221111111122221111111111111111111", "positions_angstrom": [[7.484, 8.54, 6.286], [7.099, 0.85, 6.274], [1.597, 6.34, 5.943], [1.945, 6.594, 14.202], [5.638, 4.261, 12.453], [8.424, 0.255, 11.543], [4.735, 9.194, 8.952], [8.872, 2.873, 15.651], [6.748, 2.186, 5.408], [0.45, 0.758, 11.075], [2.865, 2.581, 6.411], [6.34, 3.605, 7.518], [8.898, 7.745, 6.332], [1.711, 3.65, 5.974], [1.023, 4.974, 6.585], [5.766, 0.5, 7.174], [4.84, 6.605, 13.835], [8.049, 4.853, 11.896], [5.43, 6.338, 6.049], [4.28, 2.982, 5.771], [7.092, 2.495, 11.19], [6.027, 9.98, 8.424], [9.657, 0.68, 8.104], [10.104, 3.186, 11.583], [5.428, 6.012, 7.664], [2.886, 7.628, 7.9], [1.308, 4.886, 8.187], [3.14, 5.531, 10.773], [1.777, 6.288, 10.316], [9.919, 5.189, 6.393], [6.608, 0.29, 9.69], [4.35, 6.334, 11.454], [6.574, 5.019, 8.301], [10.076, 2.051, 8.899], [5.82, 3.424, 5.978], [1.728, 2.875, 10.238], [6.969, 0.855, 11.16], [2.884, 4.687, 12.185], [2.565, -0.009, 14.572], [6.456, 7.503, 5.62], [4.125, 1.92, 10.372], [9.918, 5.197, 10.071], [7.07, 8.876, 7.834], [2.826, 1.311, 13.646], [6.769, 4.075, 11.284], [6.452, 4.744, 9.868], [9.628, 4.784, 11.594], [4.359, 5.305, 12.923], [9.772, 10.085, 10.91], [3.097, 2.569, 8.01], [2.08, 8.963, 5.814], [1.762, 10.338, 6.645], [2.645, 7.499, 6.296], [8.332, 1.097, 7.294], [2.472, 10.2, 8.088], [7.482, 9.965, 5.474], [10.321, 6.966, 8.344], [2.575, 8.845, 10.285], [4.007, 6.961, 5.606], [0.626, 5.89, 9.255], [5.869, 0.471, 12.273], [2.395, 1.121, 5.89], [9.534, 10.034, 9.276], [3.651, 4.492, 9.654], [0.201, 0.15, 6.974], [9.241, 6.435, 7.223], [7.943, 5.784, 7.914], [0.28, 2.239, 10.387], [3.154, 8.936, 8.822], [10.193, 8.774, 11.721], [3.218, 2.93, 9.556], [5.884, 4.93, 5.322], [5.312, 4.14, 22.619], [5.314, 7.641, 22.612], [7.84, 0.647, 22.813], [5.422, 7.837, 20.378], [7.837, 7.645, 22.81], [4.055, 0.64, 24.196], [2.534, 0.5, 20.382], [9.305, 4.143, 24.208], [2.585, 7.637, 22.803], [1.942, 9.205, 13.717], [6.463, 3.998, 18.898], [0.065, 0.653, 22.615], [1.42, 5.646, 20.986], [9.565, 8.552, 19.333], [4.057, 4.138, 24.202], [4.046, 4.192, 16.4], [1.014, 1.926, 17.245], [5.345, 2.392, 24.576], [10.107, 0.625, 17.946], [0.061, 4.141, 22.625], [9.306, 7.644, 24.197], [0.43, 7.682, 13.321], [7.709, 4.317, 20.375], [2.906, 2.386, 24.631], [4.202, 9.741, 20.328], [4.884, 2.196, 16.602], [0.097, 9.395, 24.559], [2.777, 8.384, 16.762], [1.474, 9.391, 23.092], [0.063, 7.639, 22.614], [2.589, 0.644, 22.806], [2.907, 9.388, 24.617], [6.538, 5.97, 20.942], [5.711, 0.762, 20.432], [0.328, 3.975, 20.317], [6.657, 2.478, 21.07], [8.156, 5.898, 24.63], [9.309, 0.644, 24.199], [5.316, 0.651, 22.617], [1.47, 2.391, 23.105], [4.082, 1.835, 20.138], [5.345, 9.392, 24.564], [1.267, 9.416, 20.916], [6.722, 5.893, 23.101], [6.752, 2.64, 17.451], [7.837, 4.144, 22.822], [1.75, 0.312, 15.91], [2.907, 5.893, 24.627], [0.261, 7.369, 20.328], [6.724, 9.395, 23.1], [9.152, 2.895, 20.356], [6.761, 9.481, 20.938], [3.454, 7.626, 14.902], [1.534, 2.326, 20.996], [4.054, 7.638, 24.191], [1.469, 5.888, 23.104], [8.158, 9.394, 24.628], [3.382, 6.899, 18.179], [0.096, 5.895, 24.576], [6.721, 2.394, 23.107], [2.221, 0.618, 18.463], [3.949, 6.25, 16.264], [5.159, 7.938, 18.414], [4.068, 9.817, 14.845], [3.568, 4.851, 18.249], [2.277, 3.268, 16.15], [3.835, 6.708, 20.215], [9.412, 5.565, 20.148], [8.158, 2.393, 24.635], [5.345, 5.892, 24.568], [0.097, 2.39, 24.578], [2.586, 4.14, 22.819], [0.295, 8.914, 17.073], [9.96, 7.978, 14.894], [0.912, 3.398, 18.564], [4.198, 10.245, 17.365], [3.963, 4.232, 14.275], [3.495, 0.005, 11.556], [4.007, 4.258, 20.487], [1.36, 3.784, 13.994], [8.848, 4.125, 14.613], [6.76, 1.018, 18.729], [5.524, 2.112, 14.137], [1.404, 7.263, 18.713], [6.137, 4.255, 16.029], [8.629, 3.327, 17.199], [7.563, 1.873, 15.47], [9.174, 0.351, 20.13], [10.407, 5.701, 12.66], [10.361, 2.251, 15.508], [7.397, 5.762, 15.052]]}, "run_times": ["melt and quench of 2 cells with the learned potential PET-MAD, 64 runs (163 atoms): 2,033 to 6,212 s each on 4 vCPUs (AMD EPYC, Intel Xeon).", "r²SCAN relaxation, 128 runs (163 atoms): 341 to 1,994 s each on 16 vCPUs (AMD EPYC, Intel Xeon).", "HSE06 single point, 4 runs (163 atoms): 802 to 1,280 s each on 16 vCPUs (AMD EPYC, Intel Xeon)."]}